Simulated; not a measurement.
{"formula": "Au7Bi2", "space_group": "R-3m", "property": "Mössbauer parameters", "of": {"nucleus": "197Au"}, "method": {"name": "r²SCAN", "program": "dft", "known_error": "Those of linear gold(I) were 11 to 38% too small, and those of square-planar gold(III) up to 1.9 mm/s off, most of all where the measured one is near zero."}, "notes": ["Spin–orbit coupling is left out, which can move the gradients at and beside Au and Bi. In our tests it moved some heavy elements' by next to nothing, and Bi's in Bi₂Se₃ by over half."], "values": {"sites": {"Au1": {"isomer_shift_mm_per_s": null, "quadrupole_splitting_mm_per_s": -2.57, "Vzz_1e21_V_per_m2": -24.2, "asymmetry": 0, "Vzz_axis": "along c"}, "Au2": {"isomer_shift_mm_per_s": null, "quadrupole_splitting_mm_per_s": -2.02, "Vzz_1e21_V_per_m2": -19.1, "asymmetry": 0, "Vzz_axis": "along c"}, "Au3": {"isomer_shift_mm_per_s": null, "quadrupole_splitting_mm_per_s": -2.32, "Vzz_1e21_V_per_m2": -21.9, "asymmetry": 0, "Vzz_axis": "along c"}, "Au4": {"isomer_shift_mm_per_s": null, "quadrupole_splitting_mm_per_s": -2.67, "Vzz_1e21_V_per_m2": -23.1, "asymmetry": 0.75, "Vzz_axis": "at right angles to c"}, "Au5": {"isomer_shift_mm_per_s": null, "quadrupole_splitting_mm_per_s": -2.42, "Vzz_1e21_V_per_m2": -22.7, "asymmetry": 0.15, "Vzz_axis": "at 32° to its shortest bond (to Au)"}}}, "structure": {"cell": {"a": 5.625, "c": 41.733}, "sites": [["Au", "3a", 0, 0, 0], ["Au", "6c", 0, 0, 0.1125], ["Au", "6c", 0, 0, 0.2212], ["Au", "9d", 0.5, 0, 0.5], ["Au", "18h", 0.1653, 0.8347, 0.7222], ["Bi", "6c", 0, 0, 0.3531], ["Bi", "6c", 0, 0, 0.4325]], "relaxed_in": "r²SCAN", "starting_structure": "a calculated one from the Alexandria database"}, "ground_state": {"method": "r²SCAN", "program": "dft", "energy_above_hull_meV_per_atom": 47, "magnetic_order": "none"}, "notes_on_the_results": {"notes": ["The parameters are for atoms at rest. Velocities are for the γ ray of 77.3 keV. The splitting has the sign of eQVzz, for the ground level's tabulated quadrupole moment Q of +547 mb (Stone, IAEA, INDC(NDS)-0833, 2021). A site's number counts its element's sites in the structure's order.", "At Au1 the isomer shift comes out as +0.39 mm/s.", "At Au2 the isomer shift comes out as +0.01 mm/s.", "At Au3 the isomer shift comes out as +0.09 mm/s.", "At Au4 the isomer shift comes out as +0.62 mm/s.", "At Au5 the isomer shift comes out as +0.29 mm/s.", "By Löwdin's projections in the DFT code, Au1's d orbitals hold 9.76 electrons, and dxy + dx²−y² − (dxz + dyz)/2 − dz² is +0.02, with z along the axis of Vzz; Au4's d orbitals hold 9.77 electrons, and dxy + dx²−y² − (dxz + dyz)/2 − dz² is +0.06, with z along the axis of Vzz; Au5's d orbitals hold 9.74 electrons, and dxy + dx²−y² − (dxz + dyz)/2 − dz² is +0.01, with z along the axis of Vzz. These counts move charge from anions to cations, so they compare only between sites with like neighbours, and to about 0.03 electron. A positive imbalance makes Vzz more positive, but uneven p orbitals, which aren't counted, often outweigh it.", "The isomer shift is against a source in Pt, from the density at the nucleus by a straight line that is fitted to the measured shifts of 12 sites. It misses those by nearly a fifth of their range, so the shift isn't given as a value.", "The remaining notes are on the crystal's structure and ground state.", "Spin–orbit coupling takes the ground state's density of states at the Fermi level from 0.18 to 0.24 per eV per atom."]}, "run_times": {"this_property": ["r²SCAN single point with electric field gradients (18 atoms, 675 k-points): 2.4 min on 4 vCPUs (Intel Xeon).", "r²SCAN single point with electric field gradients on a coarser k-mesh as a check (18 atoms, 338 k-points): 3.0 min on 4 vCPUs (Intel Xeon).", "r²SCAN single point (18 atoms, 338 k-points): 21 s on 16 vCPUs (AMD EPYC).", "Together these used 27 vCPU-minutes."]}}